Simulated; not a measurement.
{"formula": "Ce4MgTi3O12", "space_group": "P-1", "property": "orbital make-up of the electronic states", "method": {"name": "r²SCAN+U (U = 1 eV on Ce and 1.4 eV on Ti), with Löwdin's projections of the states", "program": "dft", "known_error": "We haven't tested it with a U on an f shell, and without a U another choice of orbitals often changes a share by 10 to 60% of itself, and typically moves a centre by 0.1 eV, or by 0.3 for an early metal's d and 0.7 for a metal's p."}, "notes": ["The DFT code projects the states on free atoms' orbitals, made orthogonal by Löwdin's method, and our own script averages over energy, so counts and shares are approximate.", "A shell's centre is the mean energy of the middle 80% of its filled states, over all its element's atoms, and its marks are the means around their 10% and 90% points. Its count includes its share of the bonds, so a formally empty shell has one too.", "What a shell has below the lowest energy that is counted, as in the 2s bands of N, O and F, is left out, so its count can be short.", "Energies are from the valence-band top, and states are counted down to −12 eV. A shell may have gaps between its marks, so its centre is a mean and needn't be a level. Weight in a distant band can pull a mark far out, and the centre too.", "The U lowers the filled states of the shell that it acts on and raises the empty ones, so these figures depend on its size.", "The shares of the highest filled and the lowest empty state are means over any states that are degenerate with them. Those within 0.3 eV can differ, since a flatter band nearby can outweigh that state.", "The rest of the states lies in shells that aren't named, such as most elements' outer s, or in no orbital, as between the atoms. Most metals' empty p shells aren't projected on, so their neighbours' counts and shares take in part of that weight.", "The d shell of Ce is wide enough to take in part of the neighbours' states, so its weight in the filled states can be too high.", "These states are calculated without spin–orbit coupling, which would split Ce 4f.", "The remaining notes are on the crystal's structure and ground state.", "In our tests on oxides, the gap in r²SCAN with a U missed measured ones by 0.5 eV on average, and was about as often too wide as too narrow.", "r²SCAN+U can choose the wrong magnetic order, or give one to a crystal that really has none."], "caution": "The crystal's structure or ground state is in some doubt; see the notes after the results.", "structure": {"cell": {"a": 5.558, "b": 5.625, "c": 7.857, "alpha": 89.32, "beta": 90.15, "gamma": 90.38}, "sites": [["Ce", "2i", 0.0117, 0.5494, 0.752], ["Ce", "2i", 0.4954, 0.043, 0.7517], ["Mg", "1a", 0, 0, 0], ["Ti", "1b", 0, 0, 0.5], ["Ti", "1e", 0.5, 0.5, 0], ["Ti", "1h", 0.5, 0.5, 0.5], ["O", "2i", 0.0858, 0.0188, 0.254], ["O", "2i", 0.2073, 0.3045, 0.544], ["O", "2i", 0.2179, 0.2996, 0.9555], ["O", "2i", 0.2987, 0.7996, 0.5454], ["O", "2i", 0.299, 0.7842, 0.9553], ["O", "2i", 0.4148, 0.5163, 0.2433]], "relaxed_in": "r²SCAN+U (U = 1 eV on Ce and 1.4 eV on Ti)", "starting_structure": "a guess, made by putting other elements into another crystal's structure, and relaxing or resizing it with learned potentials"}, "values": {"filled_shells": {"Ce 5d": {"electrons_per_atom": 1.2, "centre_eV": -5.42, "lower_mark_eV": -6.7, "upper_mark_eV": -3.9}, "Ce 4f": {"electrons_per_atom": 1.2, "centre_eV": -0.79, "lower_mark_eV": -4.3, "upper_mark_eV": -0.4}, "Ti 3d": {"electrons_per_atom": 2.0, "centre_eV": -4.48, "lower_mark_eV": -6.6, "upper_mark_eV": -0.2}, "O 2p": {"electrons_per_atom": 4.9, "centre_eV": -4.88, "lower_mark_eV": -6.5, "upper_mark_eV": -3.5}}, "shares_within_0.3_eV_of_the_valence_band_top_percent": {"Ti 3d": 71, "O 2p": 15, "Ce 4f": 9, "Ce 5d": 3, "the rest": 1}, "shares_within_0.3_eV_of_the_conduction_band_bottom_percent": {"Ti 3d": 70, "Ce 4f": 12, "O 2p": 11, "Ce 5d": 5, "the rest": 2}, "shares_of_the_highest_filled_state_percent": {"Ti 3d": 71, "O 2p": 18, "Ce 4f": 9, "Ce 5d": 2, "the rest": 1}, "shares_of_the_lowest_empty_state_percent": {"Ti 3d": 73, "Ce 4f": 9, "O 2p": 9, "Ce 5d": 8, "the rest": 2}, "other_spins_edge_below_the_valence_band_top_eV": 3.1, "other_spins_edge_above_the_conduction_band_bottom_eV": 0.16, "top_and_bottom_have_opposite_spins": false}, "ground_state": {"method": "r²SCAN+U", "program": "dft", "energy_above_hull_meV_per_atom": 0, "magnetic_order": "ferromagnetic", "kind_of_order_is_decided_in_this_method": false}, "notes_on_the_results": {"notes": ["The remaining notes are on the crystal's structure and ground state.", "The magnetic order is undecided, since the lowest states are too close to rank with confidence.", "The electrons with a U may settle in several states, and this is the lowest that a search found in this cell."]}, "run_times": {"this_property": ["r²SCAN+U single point with density of states (20 atoms, 120 k-points, 700-point k-mesh for the density of states, spin-polarised): 3.9 min on 16 vCPUs (Intel Xeon)."]}}